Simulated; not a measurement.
{"formula": "RuIrO4", "space_group": "Cmmm", "property": "electric field gradients and quadrupole couplings", "method": {"name": "r²SCAN", "program": "dft", "known_error": "These runs use the DFT code's usual PAW data, as the ground state did."}, "notes": ["The gradients are for atoms at rest. Vzz is the tensor's principal value of largest size. A coupling is the size of eQVzz/h, for the isotope's tabulated quadrupole moment Q (Stone, IAEA, INDC(NDS)-0833, 2021). A site's number counts its element's sites in the structure's order.", "Spin–orbit coupling is left out, which can move the gradients at and beside Ir. In our tests it moved some heavy elements' by next to nothing, and Bi's in Bi₂Se₃ by over half.", "The gradients are those of the magnetic state, whose order, uneven filling of the orbitals or slight distortion can give a site a gradient or an asymmetry that the structure's symmetry forbids. Where it makes a site's atoms differ, the largest is given. An NQR line leaves out the hyperfine field of that order, which would split it.", "The gradient at Ru depends on how its open d shell is filled, which spin–orbit coupling, left out here, can change. In our tests on four salts of Fe with nearly degenerate d orbitals, the splittings were mostly 1.6 to 3 times too large.", "The remaining notes are on the crystal's structure and ground state.", "Without a U, r²SCAN can turn an insulating oxide or halide with moments into a metal.", "The magnetic orders were compared without spin–orbit coupling, which is strong on Ru, and can change which is lowest.", "r²SCAN can give a metal moments that are too large, or that the real one lacks, and can choose the wrong order."], "caution": "Some of these results are doubtful; see the notes after them.", "structure": {"cell": {"a": 6.348, "b": 6.344, "c": 3.137}, "sites": [["Ru", "2a", 0, 0, 0], ["Ir", "2c", 0.5, 0, 0.5], ["O", "4h", 0.1919, 0, 0.5], ["O", "4i", 0, 0.307, 0]], "relaxed_in": "r²SCAN", "starting_structure": "a calculated one from the Open Quantum Materials Database"}, "values": {"sites": {"Ru": {"Vzz_1e21_V_per_m2": 13.4, "asymmetry": 0.92, "isotope": "101Ru", "quadrupole_coupling_size_MHz": 149, "highest_NQR_line_MHz": 40.0}, "Ir": {"Vzz_1e21_V_per_m2": -14.0, "asymmetry": 0.79, "Vzz_axis": "along c", "isotope": "191Ir", "quadrupole_coupling_size_MHz": 276, "highest_NQR_line_MHz": 152}, "O1": {"Vzz_1e21_V_per_m2": -4.24, "asymmetry": 0.99, "isotope": "17O", "quadrupole_coupling_size_MHz": 2.63, "highest_NQR_line_MHz": 0.696}, "O2": {"Vzz_1e21_V_per_m2": -6.69, "asymmetry": 0.09, "isotope": "17O", "quadrupole_coupling_size_MHz": 4.14, "highest_NQR_line_MHz": 1.24}}}, "ground_state": {"method": "r²SCAN", "program": "dft", "energy_above_hull_meV_per_atom": 0, "magnetic_order": "antiferromagnetic"}, "notes_on_the_results": {"notes": ["By Löwdin's projections in the DFT code, Ir's d orbitals hold 7.02 electrons, and dxy + dx²−y² − (dxz + dyz)/2 − dz² is 0.00, with z along the axis of Vzz. These counts move charge from anions to cations, so they compare only between sites with like neighbours, and to about 0.03 electron. A positive imbalance makes Vzz more positive, but uneven p orbitals, which aren't counted, often outweigh it.", "The gradient at Ir is less sure than the known error says.", "At Ru, O1 and O2, a coarser mesh of k-points may change the gradient by up to a quarter, or by 0.04 × 10²¹ V/m² where it is small.", "Where the asymmetry is near 1, Vzz's sign and axis say little."]}, "run_times": {"this_property": ["r²SCAN single point with electric field gradients (12 atoms, 1,400 k-points, spin-polarised): 82 s on 16 vCPUs (Intel Xeon).", "r²SCAN single point with electric field gradients on a coarser k-mesh as a check (12 atoms, 672 k-points, spin-polarised): 1.9 min on 4 vCPUs (Intel Xeon).", "r²SCAN single point (12 atoms, 720 k-points, spin-polarised): 30 s on 16 vCPUs (AMD EPYC).", "Together these used 37 vCPU-minutes."]}}